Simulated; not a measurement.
{"formula": "HfMoP", "space_group": "P-62m", "property": "surface energy and work function", "of": {"face": "(1 1 -2 0)", "terminations": ["Mo, with 2 Hf at 0.36 Å beneath it as cut", "2 Mo, with 3 P at 0.87 Å beneath it as cut"]}, "method": {"name": "r²SCAN on a slab", "program": "dft", "known_error": "In our r²SCAN tests, work functions were 0.2 eV too low on average and up to 0.7 (37 faces of 16 crystals), and five elements' mean surface energies within 21% of measurement; compounds' are untested."}, "notes": ["The surface stress is rough: in our test on one face of a metal, it went from 0.8 to 1.9 N/m with the mesh and the thickness.", "The cut breaks 24.6 Hf–Mo (2.92 to 2.97 Å), 12.3 Hf–P (2.71 to 2.78 Å), 9.8 Hf–Hf (3.64 Å) and 9.8 Mo–P (2.62 Å) bonds per nm², for the two new faces together.", "The slab's two sides differ, so its energy and stress are their means, and any pair of numbers is in the order of the terminations.", "The slab is bare and stoichiometric. A learned potential (PET-OMat) chose its cut and starting positions, from which r²SCAN relaxed it, with its middle held. A reconstruction may have been missed, and no other thickness was tried.", "The values leave out spin–orbit coupling."], "structure": {"cell": {"a": 6.903, "c": 3.405}, "sites": [["Hf", "3f", 0.4027, 0, 0], ["Mo", "3g", 0.7471, 0, 0.5], ["P", "1a", 0, 0, 0], ["P", "2d", "1/3", "2/3", 0.5]], "relaxed_in": "r²SCAN", "starting_structure": "a calculated one from the Materials Project", "slab": {"atoms": 27, "thickness_A": 10.4, "surface_cell": {"a": 3.4, "b": 11.96, "gamma": 90.0}}}, "values": {"mean_surface_energy_J_per_m2": 2.62, "work_function_eV": [4.06, 3.71], "mean_tensile_surface_stress_averaged_over_directions_N_per_m": 1.9, "outer_atoms_move_out_from_slab_middle_A": [{"Mo": -0.02}, {"Mo": -0.14}]}, "ground_state": {"method": "r²SCAN", "program": "dft", "energy_above_hull_meV_per_atom": 0, "magnetic_order": "none"}, "notes_on_the_results": {"notes": ["Another cut of this face gives 2.65 J/m², as the mean of its two sides."]}, "run_times": {"this_property": ["The learned potential PET-OMat, first guess at the structure, which DFT may not use (9 atoms): 11 s on 4 vCPUs (Intel Xeon).", "The learned potential PET-OMat, screening and relaxations of candidate slabs, 4 runs (at most 112 atoms): from 22 s (1 face) to 3.3 min (9 faces) on 16 vCPUs, summing to 5.5 min.", "r²SCAN relaxation in a fixed cell, 4 runs (cell with vacuum): from 44 s (27 atoms, 36 k-points, 5 steps) to 7.3 min (54 atoms, 22 k-points, 7 steps) on 16 vCPUs (AMD EPYC), summing to 10 min.", "r²SCAN single point, 5 runs: from 35 s (27 atoms, 64 k-points, cell with vacuum) to 3.0 min (54 atoms, 48 k-points, cell with vacuum) on 16 vCPUs (AMD EPYC), summing to 7.1 min.", "r²SCAN single point, 3 runs (9 atoms): from 41 s (1,280 k-points) to 2.4 min (1,520 k-points) on 4 vCPUs (AMD EPYC), summing to 5.3 min.", "Together these used 6.5 vCPU-hours.", "These runs were for 4 cuts of its faces together."]}}